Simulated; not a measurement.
{"formula": "YMgRh2", "space_group": "Fm-3m", "property": "optical response and colour of a metal", "method": {"name": "r²SCAN", "program": "dft", "known_error": "In our tests on 21 metals, its reflectance near 633 nm missed the measured one by 4 percentage points in the median, but by 19 to 28 in copper, TiN and AuAl₂, and in an earlier test by 38 in VN."}, "notes": ["The spectrum is that of independent particles, without local fields or spin–orbit coupling. The free electrons' damping isn't calculated, but taken as 0.1 eV. The transitions between bands are smeared by 0.1 eV, and their lifetimes, which would smooth peaks and dips, are left out.", "A reflectance is a flat surface's at normal incidence, and the colour is that of its mirror reflection in daylight. They and ε are means over polarisations. The film is free-standing and has that mean ε, and the sunlight is AM1.5G. The sphere is far smaller than the wavelength, and a value for a range is a mean over photon energy.", "The lowest plasmon is taken as the first energy at which ε₁ rises through zero with an ε₂ under 2, or under 5 if that zero is sharp. The strongest peak of energy loss can lie far higher. Over 8 eV ε₁ often grazes zero, so the plasmon can be many eV wide, and another zero could have counted. Its energy hasn't been tested against measurement."], "structure": {"cell": {"a": 6.529}, "sites": [["Y", "4a", 0, 0, 0], ["Mg", "4b", 0.5, 0.5, 0.5], ["Rh", "8c", 0.25, 0.25, 0.25]], "relaxed_in": "r²SCAN", "starting_structure": "a calculated one from the Alexandria database"}, "values": {"unscreened_plasma_energy_of_free_electrons_eV": 5.37, "lowest_plasmon_eV": 11.96, "interband_onset_eV": 0.41, "reflectance_percent": {"450 nm": 49, "550 nm": 58, "633 nm": 58, "650 nm": 57}, "permittivity_at_633_nm": {"ε1": -5.0, "ε2": 17}, "interband_ε2": {"0.5 eV": 6.2, "0.75 eV": 48, "1 eV": 46, "1.25 eV": 35, "1.5 eV": 19, "2 eV": 17, "3 eV": 7.4, "5 eV": 6.7}, "plasmonic_quality_−ε1/ε2_at_633_nm": 0.28, "colour_CIELAB": {"L*": 80, "a*": -3, "b*": 8, "C*": 9}, "sunlight_absorbed_by_an_opaque_piece_percent": 38, "daylight_through_a_10_nm_film_percent": 29, "absorption_of_a_small_sphere_in_water_um2_per_um3": {"400 to 700 nm": 24, "700 to 1350 nm": 5.2}, "mean_interband_ε2_from_800_to_2500_nm": 35}, "ground_state": {"method": "r²SCAN", "program": "dft", "energy_above_hull_meV_per_atom": 0, "magnetic_order": "none"}, "notes_on_the_results": {"notes": ["The mean ε₁ first rises through zero at 0.69 eV, but with an ε₂ of 44 that is too damped to count as a plasmon. The lowest zero that is sharp, or has little loss, is the plasmon at 11.96 eV.", "Up to 8 eV, the mean ε₂ of the transitions between bands has local peaks of 55 at 0.9 eV, 10 at 3.7 eV and 8.0 at 5.7 eV. It first reaches 1 at 0.41 eV. A clear window, in which it stays under 1 just above the plasmon, is looked for only where the plasmon lies under 5 eV.", "Between 0.5 and 5 eV, a small sphere of it in water absorbs with its most prominent peak at 4.42 eV, where its cross-section for each volume is 66 μm² per μm³ and ε is −1.3 + 6.3i. The sphere's plasmon needs ε₁ near −3.5 and a small ε₂."]}, "run_times": {"this_property": ["r²SCAN single point with independent-particle optics (4 atoms, 1,024 k-points, 65 bands, k·p interpolation between the k-points): 20 s on 4 vCPUs (AMD EPYC)."]}}